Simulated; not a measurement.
{"material": "amorphous Al₀.₈Si₀.₂O₁.₆ on InGaAs₂", "family": "amorphous insulators on silicon, germanium and other cubic channels", "design": {"channel": "InGaAs2", "host": "Al", "guest": "Si", "share": 0.2, "nitrogen": 0}, "what": "one cell of amorphous Al₀.₈Si₀.₂O₁.₆", "formula": "Al36O72Si9", "method": "Quenched from the melt with the learned potential PET-MAD, which also gave the vibrations, and relaxed with its cell in r²SCAN (our DFT code). The gap with vibrations is from one snapshot, so its difference from the gap at rest is noisy. A gap is at Γ. It passes over one filled level for every 20 anions, and up to as many empty ones that are spread over fewer than ten atoms. Our DFT code is version 0.2.0, and VASP is version 6.6.1, in our patched build r10. PET-MAD gives forces in two ways, as the gradient of its energy and by a quicker direct prediction, which needn't agree with it. This cell was quenched with the gradient, and the glasses in the method's own check against measurements with the direct forces. The optical permittivity is from r²SCAN in VASP.", "check_against_measurements": {"summary": "This method failed its check, against internal photoemission from one group on 12 channels and photoemission from seven groups on silicon. Between channels, a change in the insulator's conduction edge over the channel's valence edge was 0.68 eV off (root mean square), where 0.5 was allowed and predicting no change gives 0.70. A change of insulator was 0.69 eV off for electrons, against 0.64, and 0.87 for holes, against 0.92. Without silica, both were about twice as far off as predicting no change. Against internal photoemission, the conduction edges of insulators other than silica lay 0.5 eV too low on silicon, on average, and 0.5 eV too high on germanium. Barriers for holes were 0.7 eV too high on average, and Al₂O₃'s and HfO₂'s on silicon 0.9 to 2.3 eV too high. Nine of the alloy channels weren't compared, SiGe among them. The channel's gap, which the barrier for electrons subtracts, is unchecked, as are the density, the permittivity and the bonds.", "properties": {}}, "caveats": ["By our own rule, a cell is partly crystallised if its cations' strongest Bragg peak is over half a perfect crystal's. Glassy ones have 0.15 to 0.4 of it, and some lie between.", "The hybrid's gaps of these glasses can miss those of real films by about 2 eV either way. Silica's is 9.9 eV against a measured 8.9 (Afanas'ev and Stesmans, 2000)."], "quench_ps": 13.8, "partly_crystallised": false, "density_g_cm3": 2.859, "optical_permittivity_zz": 2.591, "gap_ev": {"r2scan": 4.55, "hse06": 5.663, "dielectric_dependent_pbe0": 7.796, "dielectric_dependent_pbe0_with_vibrations": 7.496}, "cations": {"Al": {"anions_around": 4.444, "median_bond_angstrom": 1.809}, "Si": {"anions_around": 4.0, "median_bond_angstrom": 1.632}}, "largest_force_left_ev_angstrom": 0.03, "structure_from_learned_potential": {"lattice_angstrom": [[11.23, 0.0, 0.0], [0.0, 11.23, 0.0], [0.0, 0.0, 11.23]], "sites_fractional": [["O", 0.2913, 0.5521, 0.5138], ["Al", 0.8158, 0.4903, 0.7099], ["O", 0.7373, 0.8425, 0.2214], ["O", 0.8064, 0.6723, 0.9566], ["Al", 0.7517, 0.7031, 0.2749], ["O", 0.4972, 0.5808, 0.8876], ["Si", 0.0456, 0.3703, 0.7639], ["Si", 0.7242, 0.712, 0.851], ["Al", 0.9274, 0.313, 0.0981], ["O", 0.1838, 0.1895, 0.4856], ["O", 0.3165, 0.2114, 0.2779], ["Al", 0.1035, 0.4894, 0.9884], ["O", 0.3669, 0.0441, 0.5007], ["Al", 0.5713, 0.6792, 0.4806], ["O", 0.4156, 0.4858, 0.32], ["O", 0.3775, 0.4429, 0.7126], ["Al", 0.3054, 0.0589, 0.813], ["Al", 0.5643, 0.9518, 0.8913], ["O", 0.0888, 0.8153, 0.3109], ["Si", 0.9427, 0.6178, 0.4704], ["O", 0.1228, 0.4277, 0.6563], ["O", 0.2036, 0.2003, 0.0717], ["O", 0.7884, 0.585, 0.1729], ["O", 0.7024, 0.5983, 0.7571], ["O", 0.1318, 0.3671, 0.8852], ["Al", 0.454, 0.7268, 0.8489], ["O", 0.936, 0.2867, 0.4707], ["O", 0.9595, 0.9766, 0.1669], ["Al", 0.2919, 0.8932, 0.017], ["O", 0.7794, 0.0518, 0.0828], ["O", 0.9636, 0.1837, 0.0254], ["Al", 0.2597, 0.3015, 0.9714], ["O", 0.1932, 0.0487, 0.7024], ["O", 0.9486, 0.9753, 0.9224], ["O", 0.2446, 0.8478, 0.5639], ["O", 0.8666, 0.5942, 0.595], ["O", 0.9924, 0.2448, 0.7228], ["Al", 0.0417, 0.9616, 0.3173], ["Al", 0.5086, 0.5701, 0.2311], ["O", 0.2038, 0.9826, 0.9147], ["O", 0.6971, 0.0155, 0.8494], ["Si", 0.9183, 0.3704, 0.3601], ["Al", 0.9213, 0.9844, 0.539], ["Al", 0.079, 0.9776, 0.7989], ["O", 0.4476, 0.7794, 0.475], ["Al", 0.8058, 0.7472, 0.6178], ["Al", 0.8338, 0.9627, 0.809], ["Si", 0.1287, 0.7339, 0.2022], ["O", 0.7813, 0.4102, 0.336], ["O", 0.9281, 0.8245, 0.5666], ["O", 0.778, 0.3462, 0.6531], ["O", 0.9953, 0.496, 0.4049], ["Al", 0.2127, 0.0427, 0.5448], ["O", 0.5363, 0.5326, 0.5465], ["O", 0.5864, 0.4729, 0.1321], ["Al", 0.6281, 0.2986, 0.6487], ["Al", 0.8909, 0.2389, 0.6071], ["O", 0.2101, 0.4003, 0.3542], ["O", 0.4108, 0.3659, 0.9534], ["O", 0.244, 0.6585, 0.7039], ["O", 0.0783, 0.6629, 0.5044], ["Al", 0.52, 0.5373, 0.724], ["Al", 0.2821, 0.493, 0.2134], ["O", 0.2224, 0.7993, 0.1176], ["Al", 0.7284, 0.4409, 0.1928], ["Al", 0.4174, 0.4568, 0.4734], ["O", 0.6001, 0.7883, 0.8769], ["O", 0.4641, 0.6919, 0.6954], ["O", 0.1445, 0.0651, 0.2701], ["O", 0.091, 0.8258, 0.7503], ["Si", 0.4736, 0.0045, 0.1516], ["O", 0.4381, 0.9798, 0.8084], ["Si", 0.2379, 0.1277, 0.187], ["O", 0.0775, 0.9719, 0.498], ["Al", 0.4773, 0.1591, 0.5331], ["Al", 0.8987, 0.6099, 0.0643], ["O", 0.9555, 0.4598, 0.0406], ["O", 0.9371, 0.4607, 0.7963], ["O", 0.3183, 0.7778, 0.9023], ["O", 0.8139, 0.108, 0.5561], ["O", 0.3866, 0.3006, 0.48], ["Al", 0.2478, 0.5108, 0.6653], ["O", 0.483, 0.9424, 0.2784], ["Al", 0.0915, 0.816, 0.5798], ["Al", 0.4667, 0.935, 0.4322], ["O", 0.4979, 0.2085, 0.6839], ["Al", 0.8104, 0.9737, 0.2431], ["O", 0.1144, 0.6189, 0.9136], ["Al", 0.1578, 0.5432, 0.4163], ["O", 0.9431, 0.0064, 0.7052], ["O", 0.7635, 0.306, 0.1154], ["O", 0.6784, 0.7628, 0.5431], ["O", 0.3176, 0.2118, 0.8444], ["Al", 0.7002, 0.124, 0.4464], ["O", 0.6162, 0.2496, 0.4987], ["O", 0.2163, 0.4333, 0.0832], ["Al", 0.6936, 0.1651, 0.1484], ["O", 0.1933, 0.613, 0.2741], ["O", 0.3271, 0.0226, 0.1289], ["O", 0.7304, 0.1135, 0.2935], ["O", 0.5797, 0.0323, 0.4862], ["Si", 0.2621, 0.2689, 0.4002], ["O", 0.8008, 0.8063, 0.7673], ["O", 0.5458, 0.1265, 0.1278], ["Al", 0.3439, 0.7349, 0.594], ["O", 0.8935, 0.9747, 0.3795], ["O", 0.9797, 0.3224, 0.2419], ["Al", 0.4331, 0.3128, 0.7946], ["O", 0.3943, 0.5792, 0.1225], ["O", 0.8579, 0.6844, 0.3834], ["O", 0.6056, 0.6484, 0.3241], ["Al", 0.4731, 0.4936, 0.0134], ["O", 0.4847, 0.9191, 0.0324], ["Si", 0.9224, 0.0493, 0.0466], ["Al", 0.1819, 0.7247, 0.8308], ["O", 0.0185, 0.6771, 0.1307], ["O", 0.5808, 0.3939, 0.7636]]}, "structure_after_r2scan": {"lattice_angstrom": [[11.53, 0.189, -0.146], [0.189, 10.814, 0.182], [-0.146, 0.182, 11.076]], "sites_fractional": [["O", 0.2893, 0.5546, 0.5156], ["Al", 0.8176, 0.4784, 0.7165], ["O", 0.7378, 0.8512, 0.2237], ["O", 0.8074, 0.675, 0.9542], ["Al", 0.7479, 0.7051, 0.2779], ["O", 0.4925, 0.5962, 0.8884], ["Si", 0.0547, 0.3677, 0.7658], ["Si", 0.7263, 0.711, 0.842], ["Al", 0.927, 0.313, 0.1059], ["O", 0.1852, 0.1801, 0.4699], ["O", 0.3272, 0.1991, 0.2752], ["Al", 0.1049, 0.4931, 0.992], ["O", 0.3705, 0.0371, 0.5076], ["Al", 0.568, 0.6785, 0.4815], ["O", 0.4157, 0.4895, 0.3289], ["O", 0.3805, 0.4383, 0.7104], ["Al", 0.3066, 0.0519, 0.8122], ["Al", 0.5794, 0.9567, 0.8828], ["O", 0.0781, 0.8149, 0.3256], ["Si", 0.9416, 0.6037, 0.4734], ["O", 0.1265, 0.4224, 0.6525], ["O", 0.2063, 0.2001, 0.0702], ["O", 0.7862, 0.5863, 0.1757], ["O", 0.7036, 0.5896, 0.7582], ["O", 0.1451, 0.3759, 0.8846], ["Al", 0.4482, 0.7595, 0.8402], ["O", 0.9391, 0.2722, 0.4974], ["O", 0.9614, 0.9797, 0.1593], ["Al", 0.264, 0.8917, 0.0186], ["O", 0.7801, 0.0634, 0.0761], ["O", 0.9621, 0.1922, 0.0165], ["Al", 0.2693, 0.3054, 0.9746], ["O", 0.2012, 0.051, 0.6947], ["O", 0.9418, 0.9789, 0.9123], ["O", 0.2354, 0.8462, 0.5486], ["O", 0.8644, 0.5841, 0.5962], ["O", 0.0094, 0.233, 0.7413], ["Al", 0.0427, 0.9714, 0.3119], ["Al", 0.5064, 0.5721, 0.2373], ["O", 0.1918, 0.9919, 0.9097], ["O", 0.6995, 0.0284, 0.8265], ["Si", 0.9193, 0.3496, 0.375], ["Al", 0.9165, 0.9911, 0.5236], ["Al", 0.0783, 0.9966, 0.7858], ["O", 0.4411, 0.7763, 0.4647], ["Al", 0.8051, 0.747, 0.6035], ["Al", 0.8336, 0.9647, 0.7947], ["Si", 0.1128, 0.7376, 0.2118], ["O", 0.7854, 0.3987, 0.346], ["O", 0.9237, 0.8289, 0.561], ["O", 0.781, 0.3233, 0.6793], ["O", 0.9966, 0.4806, 0.4072], ["Al", 0.2163, 0.0283, 0.5368], ["O", 0.5333, 0.5324, 0.5543], ["O", 0.5838, 0.4732, 0.1405], ["Al", 0.6322, 0.2855, 0.6663], ["Al", 0.8947, 0.2081, 0.6346], ["O", 0.2163, 0.3977, 0.3489], ["O", 0.4128, 0.3703, 0.9578], ["O", 0.2404, 0.6583, 0.7066], ["O", 0.0717, 0.6522, 0.5092], ["Al", 0.5169, 0.5414, 0.7318], ["Al", 0.2855, 0.5003, 0.2167], ["O", 0.1994, 0.8064, 0.1251], ["Al", 0.7266, 0.4422, 0.2018], ["Al", 0.4175, 0.4535, 0.4849], ["O", 0.6063, 0.7919, 0.8598], ["O", 0.454, 0.7009, 0.6911], ["O", 0.1651, 0.042, 0.2597], ["O", 0.0886, 0.8377, 0.7401], ["Si", 0.4896, 0.0097, 0.1398], ["O", 0.4352, 0.95, 0.8157], ["Si", 0.252, 0.1162, 0.1809], ["O", 0.0706, 0.9794, 0.4967], ["Al", 0.4774, 0.1547, 0.5427], ["Al", 0.8956, 0.613, 0.0701], ["O", 0.965, 0.4623, 0.0513], ["O", 0.9456, 0.4581, 0.797], ["O", 0.309, 0.7793, 0.9097], ["O", 0.7988, 0.1013, 0.55], ["O", 0.3836, 0.2929, 0.485], ["Al", 0.2472, 0.5062, 0.6695], ["O", 0.4878, 0.9481, 0.2723], ["Al", 0.0848, 0.8159, 0.5694], ["Al", 0.4678, 0.9368, 0.4263], ["O", 0.5041, 0.1937, 0.698], ["Al", 0.8111, 0.9834, 0.2352], ["O", 0.1049, 0.6328, 0.9204], ["Al", 0.1547, 0.5348, 0.4189], ["O", 0.9386, 0.0304, 0.6932], ["O", 0.7669, 0.316, 0.1125], ["O", 0.673, 0.7653, 0.5386], ["O", 0.3291, 0.2045, 0.8528], ["Al", 0.6876, 0.1337, 0.4419], ["O", 0.6084, 0.2578, 0.5104], ["O", 0.2234, 0.4386, 0.0856], ["Al", 0.6877, 0.1776, 0.139], ["O", 0.1862, 0.6135, 0.2773], ["O", 0.3423, 0.0132, 0.1069], ["O", 0.7201, 0.1222, 0.2884], ["O", 0.5757, 0.035, 0.4815], ["Si", 0.2694, 0.26, 0.3946], ["O", 0.8025, 0.8058, 0.7551], ["O", 0.5414, 0.1474, 0.1212], ["Al", 0.3367, 0.728, 0.5819], ["O", 0.8988, 0.9937, 0.3657], ["O", 0.9733, 0.2947, 0.2558], ["Al", 0.4401, 0.3073, 0.8032], ["O", 0.3936, 0.5889, 0.1263], ["O", 0.8547, 0.6804, 0.3881], ["O", 0.6076, 0.647, 0.3264], ["Al", 0.4713, 0.5031, 0.0159], ["O", 0.5402, 0.9301, 0.0331], ["Si", 0.9192, 0.0548, 0.0361], ["Al", 0.1774, 0.7294, 0.829], ["O", 0.0024, 0.6885, 0.1416], ["O", 0.5795, 0.3882, 0.7751]]}, "run_times": ["r²SCAN and HSE06 on the channel's crystal in our DFT code (8 atoms): 279 s on 16 vCPUs (AMD EPYC).", "melt and quench of the insulator on the channel with PET-MAD, 10 runs (269 atoms): 1,323 to 1,539 s each on 16 vCPUs (AMD EPYC).", "r²SCAN relaxation of the stack in our DFT code, 10 runs (269 atoms): 243 to 863 s each on 16 vCPUs (AMD EPYC, Intel Xeon).", "melt, quench and vibrations of the glass with PET-MAD, on its energy's gradient, 6 runs (117 atoms): 5,749 to 5,872 s each on 4 vCPUs (AMD EPYC).", "r²SCAN relaxation of the glass in our DFT code, 6 runs (117 atoms): 71 to 146 s each on 16 vCPUs (AMD EPYC).", "levels of the glass in our DFT code, once with HSE06 and twice with dielectric-dependent PBE0, 6 runs (117 atoms): 137 to 496 s each on 16 vCPUs (AMD EPYC, Intel Xeon)."]}